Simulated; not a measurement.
{"formula": "CaTiSi2O7", "space_group": "C2", "property": "effective masses", "method": {"name": "r²SCAN without spin–orbit coupling or phonons, as the bare bands' conductivity masses, averaged over each edge's carriers at 300 K", "program": "The DFT code and BoltzTraP2 26.3.1"}, "notes": ["A carrier's mass is the harmonic mean over directions.", "The distance to the next band is the least at one k-point, among the states within 0.1 eV of the edge.", "A density-of-states mass gives the effective density of states at 300 K, and can lie under the conductivity mass where a band isn't parabolic.", "The remaining notes are on the crystal's structure and ground state.", "In a wide-gap oxide of Ti, V, Nb, Ta, Mo or W, the gap in r²SCAN is typically 0 to 15% below the measured edge of absorption, by our tests."], "caution": "Some of these results are doubtful; see the notes after them.", "structure": {"cell": {"a": 6.72, "b": 8.293, "c": 4.595, "beta": 100.71}, "sites": [["Ca", "2a", 0, 0, 0], ["Ti", "2a", 0, 0.602, 0], ["Si", "4c", 0.2143, 0.2764, 0.4229], ["O", "2b", 0, 0.2046, 0.5], ["O", "4c", 0.1246, 0.7859, 0.2725], ["O", "4c", 0.1714, 0.4449, 0.2384], ["O", "4c", 0.2207, 0.6378, 0.7932]], "relaxed_in": "r²SCAN", "starting_structure": "a calculated one from the Alexandria database"}, "values": {"electron_mass_mₑ": 19, "electron_masses_by_direction_mₑ": {"at 23° from c": 12, "along b": 26, "at 4° from [101]": 27}, "electron_density_of_states_mass_mₑ": 12, "effective_density_of_conduction_states_at_300_K_per_cm3": 1e+21, "conduction_bottom_at": "Γ", "distance_to_the_next_conduction_band_eV": 0.1, "hole_mass_mₑ": 3.1, "hole_masses_by_direction_mₑ": {"at 6° from [10−1]": 1.6, "at 16° from [101]": 4.6, "along b": 7.7}, "hole_density_of_states_mass_mₑ": 3.6, "effective_density_of_valence_states_at_300_K_per_cm3": 1.7e+20, "valence_top_at": "Γ", "distance_to_the_next_valence_band_eV": 0.29}, "ground_state": {"method": "r²SCAN", "program": "dft", "energy_above_hull_meV_per_atom": 29, "magnetic_order": "none"}, "notes_on_the_results": {"on_the_method": {"known_error": "We have no test on bands as narrow as its electrons' and holes', whose masses depend strongly on the functional, and whose real carriers often hop as small polarons."}}, "run_times": {"this_property": ["r²SCAN single point with band energies, 2 runs (11 atoms, 75 k-points): 21 s (bands at 110 k-points) and 25 s (bands at 125 k-points) on 4 vCPUs (AMD EPYC).", "r²SCAN single point with band energies, 3 runs (11 atoms, 75 k-points): from 11 s (bands at 284 k-points) to 14 s (bands at 320 k-points) on 16 vCPUs (AMD EPYC), summing to 37 s.", "BoltzTraP2, band interpolation and Boltzmann transport (11 atoms, 6 bands, 495 irreducible k-points): 10 s on 4 vCPUs (AMD EPYC).", "Together these used 14 vCPU-minutes."]}}